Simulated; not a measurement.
{"formula": "Sc2ZrRu3Ge3", "space_group": "Amm2", "property": "Mössbauer parameters", "of": {"nucleus": "99Ru"}, "method": {"name": "r²SCAN", "program": "dft", "known_error": "In our tests its isomer shifts missed 11 measured ones by 0.06 mm/s on average, of a range of 1.9."}, "notes": ["The parameters are for atoms at rest. Velocities are for the γ ray of 89.4 keV. The coupling is eQVzz, for the excited level's tabulated quadrupole moment Q of +231 mb (Stone, IAEA, INDC(NDS)-0833, 2021). A site's number counts its element's sites in the structure's order.", "The hyperfine field rests on the calculated magnetic order, leaves out its orbital and dipolar parts, which can be as large, and isn't given as a value. In our tests on two oxides, with parallel spins, it was 0.9 and 2.9 times the measured one.", "The isomer shift is against Ru metal, from the density at the nucleus by a straight line that is fitted to the measured shifts of 11 sites. Four of those are complex ions, which we calculated in salts of our own choice. We haven't compared this nucleus's calculated couplings with measured ones.", "The gradients are those of the magnetic state, whose order, uneven filling of the orbitals or slight distortion can give a site a gradient or an asymmetry that the structure's symmetry forbids."], "caution": "The crystal's structure or ground state is in some doubt; see the notes after the results.", "values": {"sites": {"Ru1": {"isomer_shift_mm_per_s": -0.37, "quadrupole_coupling_mm_per_s": 0.58, "Vzz_1e21_V_per_m2": 7.46, "asymmetry": 0.37, "Vzz_axis": "along a", "contact_hyperfine_field_T": null}, "Ru2": {"isomer_shift_mm_per_s": -0.38, "quadrupole_coupling_mm_per_s": 0.63, "Vzz_1e21_V_per_m2": 8.15, "asymmetry": 0.26, "Vzz_axis": "along a", "contact_hyperfine_field_T": null}}, "mean_isomer_shift_mm_per_s": -0.38}, "structure": {"cell": {"a": 3.562, "b": 11.923, "c": 6.901}, "sites": [["Sc", "4d", 0, 0.2029, 0], ["Zr", "2a", 0, 0, 0.3898], ["Ru", "2b", 0.5, 0, 0.0469], ["Ru", "4e", 0.5, 0.123, 0.6694], ["Ge", "2a", 0, 0, 0.7988], ["Ge", "4e", 0.5, 0.1692, 0.2952]], "relaxed_in": "r²SCAN", "starting_structure": "a calculated one from the Open Quantum Materials Database"}, "ground_state": {"method": "r²SCAN", "program": "dft", "energy_above_hull_meV_per_atom": 3, "magnetic_order": "ferrimagnetic", "kind_of_order_is_decided_in_this_method": false}, "notes_on_the_results": {"notes": ["At Ru1 the calculation gives a contact hyperfine field of size 2.2 T.", "At Ru2 the calculation gives a contact hyperfine field of size 1.9 T.", "By Löwdin's projections, Ru1's d orbitals hold 7.45 electrons, and dxy + dx²−y² − (dxz + dyz)/2 − dz² is −0.04, with z along the axis of Vzz; Ru2's d orbitals hold 7.45 electrons, and dxy + dx²−y² − (dxz + dyz)/2 − dz² is −0.04, with z along the axis of Vzz. These counts move charge from anions to cations, so they compare only between sites with like neighbours, and to about 0.03 electron. A positive imbalance makes Vzz more positive, but uneven p orbitals, which aren't counted, often outweigh it.", "The remaining notes are on the crystal's structure and ground state.", "The magnetic order is undecided, since the lowest states are too close to rank with confidence. DFT often gives a metal weak moments that the real one lacks, so this one's may not be real."]}, "run_times": {"this_property": ["r²SCAN single point with electric field gradients, 2 runs (9 atoms, spin-polarised): 89 s (1,248 k-points) and 3.3 min (2,688 k-points) on 16 vCPUs (AMD EPYC).", "r²SCAN single point (9 atoms, 672 k-points, spin-polarised): 61 s on 16 vCPUs (AMD EPYC).", "Together these used 93 vCPU-minutes."]}}